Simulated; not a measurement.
{"formula": "RbClO3", "space_group": "R3m", "property": "the optical frequencies, with the atoms that move in each", "method": {"name": "lattice dynamics at Γ, starting from the crystal as relaxed in BEEF-vdW", "program": "VASP 6.6.1", "run_in": "BEEF-vdW", "as_run": ["VASP calculated the vibrations at Γ from displacements in BEEF-vdW, for the relaxed crystal."], "in_general": "The harmonic frequencies at the zone centre of the primitive cell are calculated in the ground state's own method and magnetic order, for a metal or an insulator. They leave out the longitudinal shift, anharmonicity and the rest of the zone, so they can't show that a crystal is stable. Against 15 or more crystals' measurements, r²SCAN's and HSE06's highest frequency was typically 2 or 3% off, more if soft. Our DFT code gives the force constants, or VASP the forces on displaced atoms, from which our own scripts take them. The scripts impose the crystal's symmetry and the acoustic sum rule, and find the modes."}, "notes": ["VASP calculated the vibrations at Γ from displacements in BEEF-vdW, for the relaxed crystal."], "structure": {"cell": {"a": 6.209, "c": 8.851}, "sites": [["Rb", "3a", 0, 0, 0], ["Cl", "3a", 0, 0, 0.474], ["O", "9b", 0.1302, 0.8698, 0.4099]], "relaxed_in": "BEEF-vdW", "starting_structure": "a measured one from the Crystallography Open Database"}, "values": {"lowest_optical_vibration_at_Γ_in_cm⁻¹": 67, "highest_vibration_at_Γ_without_the_longitudinal_shift_in_cm⁻¹": 886}, "notes_on_the_results": {"notes": ["Optical vibrations at Γ in cm⁻¹, each with the element that has the largest share of its kinetic energy: 67 (49% Rb), 93 (×2, 49% Rb), 108 (100% O), 127 (×2, 94% O), 456 (×2, 88% O), 578 (71% O), 881 (72% O), 886 (×2, 61% O). In a polar crystal these are the transverse frequencies.", "Each element's frequency in cm⁻¹, if one of its atoms moved in every primitive cell, all in step, with the other atoms held, as a root mean square over sites and directions: Rb 60, Cl 576 and O 489. The root mean square of all the frequencies at Γ, with the three acoustic ones as zero, is 459 cm⁻¹."]}, "run_times": {"this_calculation": ["VASP, BEEF-vdW forces in one displaced cell for Γ phonons, 8 runs (5 atoms, 108 k-points): 27 to 72 s each on 16 vCPUs, summing to 5.6 min."]}}